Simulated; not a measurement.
{"formula": "Rb3HgNi2F9", "space_group": "P-3m1", "property": "Bader charges", "method": {"name": "r²SCAN+U (U = 2.4 eV on Ni), with Bader's analysis of the density", "program": "our DFT code", "known_error": "In our tests on over 100 crystals, our DFT code's and VASP's mean charges of an element differed by 0.01 e in the median, and by about 0.3 e at most, in perchlorates, where our DFT code's match a calculation with all the electrons."}, "notes": ["A Bader charge is not an oxidation state: in a salt it's usually smaller, and in an alloy it also counts how the atoms share the space.", "Our own script averages the atoms' charges, and gives any maximum of the density on a bond between two like atoms of a non-metal or metalloid to those atoms.", "The values leave out spin–orbit coupling.", "The remaining notes are on the crystal's structure and ground state.", "In our tests on five chlorides and bromides, the gap in r²SCAN with a U was up to 1.5 eV too narrow. We have tested no fluoride, whose gap may be several eV too narrow.", "r²SCAN+U can choose the wrong magnetic order, or give one to a crystal that really has none."], "values": {"mean_charges_e": {"Rb": 0.91, "Hg": 1.32, "Ni": 1.49, "F": -0.78}, "mean_basin_volumes_Å3": {"Rb": 22.9, "Hg": 16.9, "Ni": 8.8, "F": 13.6}}, "structure": {"cell": {"a": 5.948, "c": 7.353}, "sites": [["Rb", "1a", 0, 0, 0], ["Rb", "2d", "1/3", "2/3", 0.3297], ["Hg", "1b", 0, 0, 0.5], ["Ni", "2d", "1/3", "2/3", 0.8482], ["F", "3e", 0.5, 0, 0], ["F", "6i", 0.1773, 0.8227, 0.6857]], "relaxed_in": "r²SCAN+U (U = 2.4 eV on Ni)", "starting_structure": "a calculated one from the Alexandria database"}, "ground_state": {"method": "r²SCAN+U", "program": "our DFT code", "energy_above_hull_meV_per_atom": 2, "magnetic_order": "antiferromagnetic"}, "run_times": {"this_property": ["Our DFT code, r²SCAN+U single point with Bader charges (15 atoms, 240 k-points, spin-polarised): 40 s on 16 vCPUs (Intel Xeon)."]}}